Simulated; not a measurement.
{"formula": "Rb3Sr2NpSe6", "space_group": "C2/m", "property": "effective masses", "method": {"name": "r²SCAN+rVV10 without spin–orbit coupling or phonons, as the bare bands' conductivity masses, averaged over each edge's carriers at 300 K", "program": "The DFT code and BoltzTraP2 26.3.1"}, "notes": ["A carrier's mass is the harmonic mean over directions.", "The distance to the next band is the least at one k-point, among the states within 0.1 eV of the edge.", "The moments are held in their order, which a real crystal may have lost at 300 K. Another order, even of nearly the same energy, can halve or double a heavy mass.", "Values are capped at 50 mₑ. A heavier mass is only rough, and the interpolation's noise can make it far too light.", "In reality an actinide's 5f bands are much changed by spin–orbit coupling and by correlation, which are left out, so the figures for any edge that is made of them are only a rough guide.", "The remaining notes are on the crystal's structure and ground state.", "A partly filled 5f shell has several states in r²SCAN, and a calculation can end in one that is up to 0.1 eV per atom above the lowest, with another gap and another ranking of the magnetic orders.", "The ground state's moments on neptunium are the spins alone, without the orbital moments that spin–orbit coupling brings. The real moments on neptunium, and their order, may be quite different, or they may vanish.", "r²SCAN puts the filled 5f levels of neptunium too high and the empty ones too low, so the real gap may be much wider than r²SCAN's.", "With spin–orbit coupling a gap in r²SCAN+rVV10 is usually too narrow, so it needn't be nearer the real one than the gap without.", "r²SCAN+rVV10 can choose the wrong magnetic order, or give one to a crystal that really has none."], "caution": "Some of these results are doubtful; see the notes after them.", "values": {"electron_mass_mₑ": 3.7, "electron_masses_by_direction_mₑ": {"along a": 1.3, "along b": 21, "normal to the ab plane": "over 50"}, "electron_density_of_states_mass_mₑ": 5.3, "effective_density_of_conduction_states_at_300_K_per_cm3": 3e+20, "distance_to_the_next_conduction_band_of_its_spin_eV": 0.01, "hole_mass_mₑ": 5.7, "hole_masses_by_direction_mₑ": {"along a": 2.0, "along b": 42, "normal to the ab plane": "over 50"}, "hole_density_of_states_mass_mₑ": 7.7, "effective_density_of_valence_states_at_300_K_per_cm3": 5.4e+20, "distance_to_the_next_valence_band_of_its_spin_eV": 0.11}, "structure": {"cell": {"a": 7.591, "b": 13.131, "c": 8.284, "beta": 107.79}, "sites": [["Rb", "2a", 0, 0, 0], ["Rb", "4g", 0, 0.3255, 0], ["Sr", "4h", 0, 0.1659, 0.5], ["Np", "2d", 0, 0.5, 0.5], ["Se", "4i", 0.269, 0, 0.7051], ["Se", "8j", 0.2185, 0.3488, 0.7027]], "relaxed_in": "r²SCAN+rVV10", "starting_structure": "a calculated one from the Alexandria database"}, "ground_state": {"method": "r²SCAN+rVV10", "program": "dft", "energy_above_hull_meV_per_atom": 25, "magnetic_order": "antiferromagnetic"}, "notes_on_the_results": {"notes": ["Electrons: 1.33 mₑ along a, 20.9 along b and 130 normal to the ab plane, with a harmonic mean of 3.72. Their density-of-states mass, with all bands and valleys, is 5.28 mₑ. At the edge's own wavevector, the next band of its spin lies 0.20 eV higher. Among the states within 0.1 eV of the edge, that vertical distance falls to about 0.01 eV.", "Holes: 2.00 mₑ along a, 42.5 along b and 250 normal to the ab plane, with a harmonic mean of 5.70. Their density-of-states mass, with all bands and valleys, is 7.69 mₑ. At the edge's own wavevector, the next band of its spin lies 0.21 eV lower. Among the states within 0.1 eV of the edge, that vertical distance falls to about 0.11 eV.", "The gap of these bands, 0.68 eV, is well under HSE06's, 1.32, so their edges may be other states than the real ones, or have other shapes.", "The magnetic cell is twice as large as the crystal's primitive cell. That folds the bands, so the next band can be the same one, brought from another wavevector.", "The remaining notes are on the crystal's structure and ground state.", "The ground state's band edges weren't searched for again with spin–orbit coupling, so its gap with that may be too wide."], "on_the_method": {"known_error": "We have no test on magnets or on bands as narrow as its electrons' and holes', whose masses depend strongly on the functional, and whose real carriers often hop as small polarons."}}, "run_times": {"this_property": ["r²SCAN+rVV10 single point with band energies, 6 runs (24 atoms, 60 k-points, spin-polarised): from 94 s (bands at 1 k-point) to 8.3 min (bands at 320 k-points) on 16 vCPUs (Intel Xeon), summing to 29 min.", "BoltzTraP2, band interpolation and Boltzmann transport (24 atoms, 16 bands, 231 irreducible k-points): 5 s on 4 vCPUs (Intel Xeon).", "Together these used 7.7 vCPU-hours."]}}